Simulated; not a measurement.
{"formula": "Cu2FeSnS4", "space_group": "P-42m", "property": "magnetic moments under pressure", "method": {"name": "r²SCAN, from cells of slightly less and more volume with the shape and atoms relaxed, at 0 K", "program": "dft", "known_error": "In our tests of r²SCAN on three strongly magnetic metals, the net moment's fall with pressure was within 12% of the measured one in two of them, but three times too small in YFe₂, and in 29 crystals whose d ln m/d ln V was 1 or more, another meta-GGA found no magnetic order in half, and typically differed by a factor of two in the rest."}, "notes": ["The values leave out spin–orbit coupling.", "The remaining notes are on the crystal's structure and ground state.", "r²SCAN can give a metal moments that are too large, or that the real one lacks, and can choose the wrong order."], "caution": "The crystal's structure or ground state is in some doubt; see the notes after the results.", "structure": {"cell": {"a": 5.442, "c": 5.313}, "sites": [["Cu", "2e", 0.5, 0, 0], ["Fe", "1b", 0.5, 0.5, 0.5], ["Sn", "1c", 0, 0, 0.5], ["S", "4n", 0.2613, 0.2613, 0.2358]], "relaxed_in": "r²SCAN", "starting_structure": "a calculated one from the Materials Project"}, "values": {"log_moment_slope_with_log_volume": 0.25, "hydrostatic_bulk_modulus_GPa": 76.9}, "ground_state": {"method": "r²SCAN", "program": "dft", "energy_above_hull_meV_per_atom": 19, "magnetic_order": "antiferromagnetic"}, "notes_on_the_results": {"notes": ["With 2% less and more volume (steps of 0.02 in ln V), and the shape and atoms relaxed, in the same magnetic order, the pressure changes by +1.61 and −1.47 GPa, which is a bulk modulus of 76.9 GPa. Each 1% of volume changes a by 0.31% and c by 0.38%.", "The integral of the spin density's size, which is 0.48 μB per atom, changes by −0.51% when squeezed and by +0.49% when stretched, so d ln m/d ln V is 0.25.", "The remaining notes are on the crystal's structure and ground state.", "The ground state's bands, in r²SCAN, touch or overlap only slightly, and that functional can close a real gap."]}, "run_times": {"this_property": ["r²SCAN relaxation in a fixed cell, 5 runs (16 atoms, 175 k-points, spin-polarised): from 24 s (1 step) to 44 s (3 steps) on 16 vCPUs (AMD EPYC), summing to 2.7 min."]}}